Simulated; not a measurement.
{"formula": "Sc4ZrZn", "space_group": "P4/mmm", "property": "magnetic ground state among collinear orders", "method": {"name": "r²SCAN", "program": "dft", "known_error": "On metals with no moment on V to Ni or in an f shell in our tests, it told rightly whether a magnet has a net moment or is an antiferromagnet in 4 of 7, gave moments to 7 of 18 that have no magnetic order, and made weak magnets' moments several times too large. Its competing phases and elements may have used any of our builds. Put on one zero, their energies agreed within 0.13 meV per atom in nine of ten, but about one magnetic run in fifty ended in another state."}, "values": {"magnetic_order": "none", "kind_of_order_is_decided_in_this_method": true, "net_moment_μB_per_formula_unit": 0.0}, "structure": {"cell": {"a": 3.267, "c": 12.737}, "sites": [["Sc", "2g", 0, 0, 0.3675], ["Sc", "2h", 0.5, 0.5, 0.1727], ["Zr", "1a", 0, 0, 0], ["Zn", "1d", 0.5, 0.5, 0.5]], "relaxed_in": "r²SCAN", "starting_structure": "a calculated one from the Alexandria database"}, "ground_state": {"method": "r²SCAN", "program": "dft", "energy_above_hull_meV_per_atom": 59}, "notes_on_the_results": {"notes": ["No lower state came from starting with parallel or opposed spins. The first, coarse run had moments, which died in the relaxation."]}}